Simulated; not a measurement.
{"material": "amorphous Al₂Mg₂O₅ on GaN", "family": "amorphous insulators on GaN and silicon carbide", "design": {"channel": "GaN", "host": "Mg", "guest": "Al", "share": 0.5, "nitrogen": 0}, "what": "one periodic stack of amorphous Al₂Mg₂O₅ and GaN(0001), with two interfaces", "formula": "Al30Ga120Mg30H18N120O84", "method": "Quenched from the melt with the learned potential PET-MAD, and partly relaxed in r²SCAN with the channel's inner planes held. The barriers use this stack's line-up, HSE06 edges for the channel, and dielectric-dependent PBE0 edges for the vibrating glass. The channel is two mirrored halves, whose backs are capped with hydrogen and face each other across a gap.", "check_against_measurements": {"summary": "Barriers for holes were compared with 18 photoemission values from three groups, mostly of simple oxides on GaN. A change of insulator within one group's values was 0.63 eV off, against 1.03 eV for predicting no change, but among the metal oxides alone it was hardly better than predicting no change. Barriers for electrons failed the same check (1.6 eV off, no better than no change), and oxynitrides, the interface's own dipole and the other properties are unchecked.", "properties": {"barrier for holes": {"bar": "missed, with an error in a change of 0.63 eV, where 0.5 was allowed and predicting no change gives 1.03", "least_change_taken_as_resolved": "0.65 eV"}}, "failed": {"barrier for electrons": "an error in a change of 1.63 eV, against a bar of 0.50 and 1.60 for predicting no change"}}, "known_limit": "Against 12 measured cases on GaN and SiC, ten of this method's conduction edges were within about 0.8 eV, as often high as low. MgO's was about 3 eV too low, and that of an oxide of Al and Ti 1.5 eV too high. So a change in the barrier for electrons between insulators was no better than predicting none.", "caveats": ["By our own rule, a cell is partly crystallised if its cations' strongest Bragg peak is over half a perfect crystal's. Glassy ones have 0.15 to 0.4 of it, and some lie between.", "The hybrid's gaps of these glasses can miss those of real films by about 2 eV either way. Silica's is 9.9 eV against a measured 8.9 (Afanas'ev and Stesmans, 2000), and MgO's barriers on GaN are 2.3 eV for holes and 0.1 for electrons, against a measured 1.2 and 2.8 (Supardan and colleagues, 2019)."], "against_photoemission": "This very pair wasn't compared. In the check's Al₂O₃ on GaN, the insulator's conduction edge over the channel's valence edge is 0.13 eV above the median of 3 series of measurements (whose values span 0.8 eV), and the barrier for holes is within 0.1 eV of the median of 2 series of measurements (whose values span 0.8 eV). In the check's Al₀.₆₄Ti₀.₃₆O₁.₆₈ on GaN, the insulator's conduction edge over the channel's valence edge is 1.55 eV above one group's measured value, and the barrier for holes is 0.66 eV above one group's measured value. In the check's MgO on GaN, the insulator's conduction edge over the channel's valence edge is 2.91 eV below one group's measured value, and the barrier for holes is 1.12 eV above one group's measured value. This design may miss by another amount.", "quench_ps": 13.8, "partly_crystallised": false, "strongest_bragg_peak_of_the_cations": 0.46, "barriers_ev": {"electrons": 1.611, "holes": 1.824}, "r2scan_gap_at_one_k_point_ev": 2.324, "largest_force_left_ev_angstrom": 0.065, "structure_from_learned_potential": {"lattice_angstrom": [[9.567, 5.524, 0.0], [-9.567, 5.524, 0.0], [0.0, 0.0, 45.772]], "sites_fractional": [["Ga", 0.0022, 0.5066, 0.6134], ["Ga", 0.1645, 0.8351, 0.6124], ["Ga", 0.9981, 0.0041, 0.6137], ["Ga", 0.1618, 0.3332, 0.6131], ["Ga", 0.3289, 0.6693, 0.6126], ["Ga", 0.3357, 0.1741, 0.6123], ["Ga", 0.4982, 0.5028, 0.612], ["Ga", 0.6665, 0.8389, 0.6128], ["Ga", 0.5008, 0.0047, 0.612], ["Ga", 0.6662, 0.3351, 0.6098], ["Ga", 0.8326, 0.6713, 0.6137], ["Ga", 0.827, 0.1671, 0.6121], ["N", 0.1653, 0.6701, 0.5979], ["N", 0.3324, 0.0047, 0.5994], ["N", 0.1661, 0.1685, 0.5994], ["N", 0.3293, 0.5011, 0.5995], ["N", 0.4977, 0.8352, 0.599], ["N", 0.4997, 0.3379, 0.5979], ["N", 0.665, 0.6703, 0.5992], ["N", 0.8341, 0.0043, 0.5987], ["N", 0.6648, 0.1685, 0.5971], ["N", 0.8342, 0.5045, 0.5992], ["N", 0.9988, 0.8383, 0.5993], ["N", 0.9962, 0.3354, 0.5996], ["Ga", 0.1665, 0.667, 0.5558], ["Ga", 0.3332, 0.0006, 0.5563], ["Ga", 0.1663, 0.1667, 0.5564], ["Ga", 0.3328, 0.5001, 0.5564], ["Ga", 0.4998, 0.8333, 0.5563], ["Ga", 0.4996, 0.3338, 0.5555], ["Ga", 0.6669, 0.6673, 0.5564], ["Ga", 0.8336, 0.0005, 0.5561], ["Ga", 0.6666, 0.1664, 0.5552], ["Ga", 0.8344, 0.5014, 0.5563], ["Ga", 0.9997, 0.834, 0.5565], ["Ga", 0.9995, 0.3339, 0.5565], ["N", 0.0, 0.5, 0.5423], ["N", 0.1667, 0.8333, 0.5423], ["N", 0.0, 0.0, 0.5423], ["N", 0.1667, 0.3333, 0.5423], ["N", 0.3333, 0.6667, 0.5423], ["N", 0.3333, 0.1667, 0.5423], ["N", 0.5, 0.5, 0.5423], ["N", 0.6667, 0.8333, 0.5423], ["N", 0.5, 0.0, 0.5423], ["N", 0.6667, 0.3333, 0.5423], ["N", 0.8333, 0.6667, 0.5423], ["N", 0.8333, 0.1667, 0.5423], ["Ga", 0.0, 0.5, 0.4995], ["Ga", 0.1667, 0.8333, 0.4995], ["Ga", 0.0, 0.0, 0.4995], ["Ga", 0.1667, 0.3333, 0.4995], ["Ga", 0.3333, 0.6667, 0.4995], ["Ga", 0.3333, 0.1667, 0.4995], ["Ga", 0.5, 0.5, 0.4995], ["Ga", 0.6667, 0.8333, 0.4995], ["Ga", 0.5, 0.0, 0.4995], ["Ga", 0.6667, 0.3333, 0.4995], ["Ga", 0.8333, 0.6667, 0.4995], ["Ga", 0.8333, 0.1667, 0.4995], ["N", 0.1667, 0.6667, 0.4855], ["N", 0.3333, 1.0, 0.4855], ["N", 0.1667, 0.1667, 0.4855], ["N", 0.3333, 0.5, 0.4855], ["N", 0.5, 0.8333, 0.4855], ["N", 0.5, 0.3333, 0.4855], ["N", 0.6667, 0.6667, 0.4855], ["N", 0.8333, 1.0, 0.4855], ["N", 0.6667, 0.1667, 0.4855], ["N", 0.8333, 0.5, 0.4855], ["N", 0.0, 0.8333, 0.4855], ["N", 1.0, 0.3333, 0.4855], ["Ga", 0.1667, 0.6667, 0.4428], ["Ga", 0.3333, 1.0, 0.4428], ["Ga", 0.1667, 0.1667, 0.4428], ["Ga", 0.3333, 0.5, 0.4428], ["Ga", 0.5, 0.8333, 0.4428], ["Ga", 0.5, 0.3333, 0.4428], ["Ga", 0.6667, 0.6667, 0.4428], ["Ga", 0.8333, 1.0, 0.4428], ["Ga", 0.6667, 0.1667, 0.4428], ["Ga", 0.8333, 0.5, 0.4428], ["Ga", 0.0, 0.8333, 0.4428], ["Ga", 1.0, 0.3333, 0.4428], ["N", 0.0, 0.5, 0.4288], ["N", 0.1667, 0.8333, 0.4288], ["N", 0.0, 0.0, 0.4288], ["N", 0.1667, 0.3333, 0.4288], ["N", 0.3333, 0.6667, 0.4288], ["N", 0.3333, 0.1667, 0.4288], ["N", 0.5, 0.5, 0.4288], ["N", 0.6667, 0.8333, 0.4288], ["N", 0.5, 0.0, 0.4288], ["N", 0.6667, 0.3333, 0.4288], ["N", 0.8333, 0.6667, 0.4288], ["N", 0.8333, 0.1667, 0.4288], ["Ga", 0.0, 0.5, 0.386], ["Ga", 0.1667, 0.8333, 0.386], ["Ga", 0.0, 0.0, 0.386], ["Ga", 0.1667, 0.3333, 0.386], ["Ga", 0.3333, 0.6667, 0.386], ["Ga", 0.3333, 0.1667, 0.386], ["Ga", 0.5, 0.5, 0.386], ["Ga", 0.6667, 0.8333, 0.386], ["Ga", 0.5, 0.0, 0.386], ["Ga", 0.6667, 0.3333, 0.386], ["Ga", 0.8333, 0.6667, 0.386], ["Ga", 0.8333, 0.1667, 0.386], ["N", 0.1667, 0.6667, 0.372], ["N", 0.3333, 1.0, 0.372], ["N", 0.1667, 0.1667, 0.372], ["N", 0.3333, 0.5, 0.372], ["N", 0.5, 0.8333, 0.372], ["N", 0.5, 0.3333, 0.372], ["N", 0.6667, 0.6667, 0.372], ["N", 0.8333, 1.0, 0.372], ["N", 0.6667, 0.1667, 0.372], ["N", 0.8333, 0.5, 0.372], ["N", 0.0, 0.8333, 0.372], ["N", 1.0, 0.3333, 0.372], ["H", 0.3333, 1.0, 0.3498], ["H", 0.1667, 0.1667, 0.3498], ["H", 0.3333, 0.5, 0.3498], ["H", 0.5, 0.8333, 0.3498], ["H", 0.6667, 0.6667, 0.3498], ["H", 0.6667, 0.1667, 0.3498], ["H", 0.8333, 0.5, 0.3498], ["H", 0.0, 0.8333, 0.3498], ["H", 1.0, 0.3333, 0.3498], ["Ga", 0.0044, 0.4988, 0.9994], ["Ga", 0.1671, 0.8323, 0.0015], ["Ga", 0.0035, 0.9966, 0.9982], ["Ga", 0.1719, 0.3365, 0.9996], ["Ga", 0.3318, 0.6646, 0.0013], ["Ga", 0.3364, 0.1675, 0.9997], ["Ga", 0.5003, 0.4998, 0.9987], ["Ga", 0.6679, 0.8346, 0.0003], ["Ga", 0.5032, 0.9986, 0.0014], ["Ga", 0.6669, 0.3251, 0.9995], ["Ga", 0.8318, 0.662, 0.999], ["Ga", 0.8376, 0.164, 0.0011], ["N", 0.1664, 0.6654, 0.0148], ["N", 0.3356, 0.0001, 0.0141], ["N", 0.1679, 0.1663, 0.0131], ["N", 0.3368, 0.5007, 0.0144], ["N", 0.4995, 0.8307, 0.0144], ["N", 0.5039, 0.3347, 0.0131], ["N", 0.6667, 0.6654, 0.0132], ["N", 0.8377, 0.9974, 0.014], ["N", 0.6695, 0.1629, 0.0149], ["N", 0.8341, 0.4954, 0.0128], ["N", 0.9985, 0.8295, 0.0138], ["N", 0.0038, 0.333, 0.0138], ["Ga", 0.1664, 0.6663, 0.0571], ["Ga", 0.3338, 0.0003, 0.0569], ["Ga", 0.1665, 0.1664, 0.0561], ["Ga", 0.334, 0.4997, 0.0569], ["Ga", 0.5001, 0.833, 0.0571], ["Ga", 0.5008, 0.3339, 0.0562], ["Ga", 0.6665, 0.6662, 0.0562], ["Ga", 0.8343, 0.9995, 0.0566], ["Ga", 0.6673, 0.1666, 0.0571], ["Ga", 0.8336, 0.4995, 0.056], ["Ga", 0.9993, 0.8329, 0.0565], ["Ga", 0.0008, 0.3337, 0.0566], ["N", 0.0, 0.5, 0.0707], ["N", 0.1667, 0.8333, 0.0707], ["N", 0.0, 0.0, 0.0707], ["N", 0.1667, 0.3333, 0.0707], ["N", 0.3333, 0.6667, 0.0707], ["N", 0.3333, 0.1667, 0.0707], ["N", 0.5, 0.5, 0.0707], ["N", 0.6667, 0.8333, 0.0707], ["N", 0.5, 0.0, 0.0707], ["N", 0.6667, 0.3333, 0.0707], ["N", 0.8333, 0.6667, 0.0707], ["N", 0.8333, 0.1667, 0.0707], ["Ga", 0.0, 0.5, 0.1135], ["Ga", 0.1667, 0.8333, 0.1135], ["Ga", 0.0, 0.0, 0.1135], ["Ga", 0.1667, 0.3333, 0.1135], ["Ga", 0.3333, 0.6667, 0.1135], ["Ga", 0.3333, 0.1667, 0.1135], ["Ga", 0.5, 0.5, 0.1135], ["Ga", 0.6667, 0.8333, 0.1135], ["Ga", 0.5, 0.0, 0.1135], ["Ga", 0.6667, 0.3333, 0.1135], ["Ga", 0.8333, 0.6667, 0.1135], ["Ga", 0.8333, 0.1667, 0.1135], ["N", 0.1667, 0.6667, 0.1275], ["N", 0.3333, 1.0, 0.1275], ["N", 0.1667, 0.1667, 0.1275], ["N", 0.3333, 0.5, 0.1275], ["N", 0.5, 0.8333, 0.1275], ["N", 0.5, 0.3333, 0.1275], ["N", 0.6667, 0.6667, 0.1275], ["N", 0.8333, 1.0, 0.1275], ["N", 0.6667, 0.1667, 0.1275], ["N", 0.8333, 0.5, 0.1275], ["N", 0.0, 0.8333, 0.1275], ["N", 1.0, 0.3333, 0.1275], ["Ga", 0.1667, 0.6667, 0.1702], ["Ga", 0.3333, 1.0, 0.1702], ["Ga", 0.1667, 0.1667, 0.1702], ["Ga", 0.3333, 0.5, 0.1702], ["Ga", 0.5, 0.8333, 0.1702], ["Ga", 0.5, 0.3333, 0.1702], ["Ga", 0.6667, 0.6667, 0.1702], ["Ga", 0.8333, 1.0, 0.1702], ["Ga", 0.6667, 0.1667, 0.1702], ["Ga", 0.8333, 0.5, 0.1702], ["Ga", 0.0, 0.8333, 0.1702], ["Ga", 1.0, 0.3333, 0.1702], ["N", 0.0, 0.5, 0.1842], ["N", 0.1667, 0.8333, 0.1842], ["N", 0.0, 0.0, 0.1842], ["N", 0.1667, 0.3333, 0.1842], ["N", 0.3333, 0.6667, 0.1842], ["N", 0.3333, 0.1667, 0.1842], ["N", 0.5, 0.5, 0.1842], ["N", 0.6667, 0.8333, 0.1842], ["N", 0.5, 0.0, 0.1842], ["N", 0.6667, 0.3333, 0.1842], ["N", 0.8333, 0.6667, 0.1842], ["N", 0.8333, 0.1667, 0.1842], ["Ga", 0.0, 0.5, 0.227], ["Ga", 0.1667, 0.8333, 0.227], ["Ga", 0.0, 0.0, 0.227], ["Ga", 0.1667, 0.3333, 0.227], ["Ga", 0.3333, 0.6667, 0.227], ["Ga", 0.3333, 0.1667, 0.227], ["Ga", 0.5, 0.5, 0.227], ["Ga", 0.6667, 0.8333, 0.227], ["Ga", 0.5, 0.0, 0.227], ["Ga", 0.6667, 0.3333, 0.227], ["Ga", 0.8333, 0.6667, 0.227], ["Ga", 0.8333, 0.1667, 0.227], ["N", 0.1667, 0.6667, 0.241], ["N", 0.3333, 1.0, 0.241], ["N", 0.1667, 0.1667, 0.241], ["N", 0.3333, 0.5, 0.241], ["N", 0.5, 0.8333, 0.241], ["N", 0.5, 0.3333, 0.241], ["N", 0.6667, 0.6667, 0.241], ["N", 0.8333, 1.0, 0.241], ["N", 0.6667, 0.1667, 0.241], ["N", 0.8333, 0.5, 0.241], ["N", 0.0, 0.8333, 0.241], ["N", 1.0, 0.3333, 0.241], ["H", 0.3333, 1.0, 0.2632], ["H", 0.1667, 0.1667, 0.2632], ["H", 0.3333, 0.5, 0.2632], ["H", 0.5, 0.8333, 0.2632], ["H", 0.6667, 0.6667, 0.2632], ["H", 0.6667, 0.1667, 0.2632], ["H", 0.8333, 0.5, 0.2632], ["H", 0.0, 0.8333, 0.2632], ["H", 1.0, 0.3333, 0.2632], ["O", 0.3332, 0.0484, 0.9021], ["O", 0.5255, 0.5708, 0.8068], ["O", 0.6221, 0.9624, 0.705], ["O", 0.1737, 0.8305, 0.9608], ["O", 0.149, 0.3167, 0.6538], ["Mg", 0.1795, 0.1868, 0.94], ["Mg", 0.6619, 0.6799, 0.9383], ["O", 0.8398, 0.161, 0.9607], ["O", 0.8255, 0.2134, 0.8117], ["O", 0.8262, 0.3463, 0.6957], ["O", 0.51, 0.0197, 0.6523], ["Mg", 0.3274, 0.5023, 0.6742], ["Mg", 0.9732, 0.3176, 0.6737], ["O", 0.8195, 0.8217, 0.9124], ["O", 0.3472, 0.7803, 0.7514], ["Mg", 0.9305, 0.7031, 0.7416], ["O", 0.1045, 0.2379, 0.8067], ["Al", 0.9992, 0.3029, 0.8206], ["Mg", 0.8487, 0.9992, 0.9363], ["Mg", 0.3372, 0.0098, 0.6738], ["O", 0.5122, 0.998, 0.9601], ["O", 0.8833, 0.4922, 0.8661], ["O", 0.8013, 0.1581, 0.6529], ["O", 0.5814, 0.378, 0.7546], ["O", 0.9209, 0.1367, 0.6987], ["Al", 0.472, 0.4209, 0.8297], ["Mg", 0.5057, 0.3409, 0.9361], ["Al", 0.484, 0.8323, 0.7759], ["Mg", 0.667, 0.3324, 0.7225], ["Mg", 0.2312, 0.9249, 0.7818], ["O", 0.8696, 0.0155, 0.7574], ["O", 0.6504, 0.4714, 0.6942], ["Al", 0.2141, 0.3231, 0.7356], ["Al", 0.8198, 0.575, 0.8426], ["O", 0.6465, 0.0081, 0.9163], ["O", 0.3365, 0.8134, 0.9175], ["Mg", 0.5684, 0.5452, 0.764], ["O", 0.7728, 0.7004, 0.7586], ["O", 0.1424, 0.1123, 0.8675], ["Mg", 0.8479, 0.5218, 0.6759], ["Mg", 0.1768, 0.7406, 0.7292], ["Al", 0.6346, 0.8179, 0.7167], ["O", 0.3166, 0.6682, 0.6532], ["O", 0.7877, 0.2423, 0.7495], ["O", 0.3695, 0.082, 0.7544], ["O", 0.2165, 0.4791, 0.9083], ["O", 0.6571, 0.2097, 0.8659], ["O", 0.4937, 0.4895, 0.6529], ["Mg", 0.8391, 0.492, 0.9392], ["O", 0.9971, 0.0181, 0.6556], ["Al", 0.3265, 0.9043, 0.886], ["O", 0.4906, 0.6851, 0.9208], ["Al", 0.6603, 0.1783, 0.6715], ["Al", 0.1802, 0.1822, 0.674], ["Mg", 0.0071, 0.8399, 0.6756], ["O", 0.2522, 0.6199, 0.86], ["O", 0.6748, 0.4307, 0.9096], ["Al", 0.5757, 0.2525, 0.8388], ["O", 0.3415, 0.1665, 0.9595], ["O", 0.0389, 0.6713, 0.9166], ["Al", 0.5176, 0.8516, 0.9385], ["O", 0.3817, 0.3001, 0.7998], ["Mg", 0.6637, 0.6541, 0.6759], ["Al", 0.3406, 0.5213, 0.9391], ["Mg", 0.269, 0.4333, 0.7971], ["O", 0.5765, 0.0087, 0.7702], ["O", 0.0127, 0.1663, 0.9156], ["Mg", 0.6675, 0.0362, 0.8728], ["Al", 0.1707, 0.6833, 0.9421], ["Al", 0.8252, 0.9904, 0.6749], ["O", 0.8184, 0.6494, 0.9586], ["Mg", 0.4825, 0.9956, 0.7287], ["O", 0.8637, 0.7454, 0.8549], ["O", 0.1904, 0.8178, 0.86], ["O", 0.3395, 0.4752, 0.755], ["Al", 0.5886, 0.7358, 0.8235], ["Al", 0.0051, 0.143, 0.8779], ["Mg", 0.0493, 0.8331, 0.8333], ["Al", 0.4676, 0.2404, 0.776], ["O", 0.6604, 0.8451, 0.96], ["O", 0.8351, 0.6779, 0.6537], ["Al", 0.1684, 0.6783, 0.6741], ["O", 0.9441, 0.6337, 0.8147], ["O", 0.0429, 0.3071, 0.8599], ["Mg", 0.3453, 0.6245, 0.7302], ["Al", 0.7045, 0.1705, 0.7842], ["Mg", 0.2209, 0.1713, 0.8273], ["Al", 0.3108, 0.1788, 0.8841], ["O", 0.0213, 0.5946, 0.7572], ["O", 0.6063, 0.7431, 0.8617], ["O", 0.6638, 0.2965, 0.9591], ["O", 0.4891, 0.5029, 0.9572], ["Al", 0.2143, 0.4459, 0.8699], ["Mg", 0.9759, 0.8056, 0.9363], ["Al", 0.5215, 0.351, 0.6694], ["Mg", 0.0165, 0.3337, 0.9347], ["O", 0.1724, 0.5633, 0.7048], ["Mg", 0.4823, 0.8405, 0.673], ["O", 0.1929, 0.3593, 0.9591], ["Mg", 0.0418, 0.079, 0.7813], ["O", 0.8297, 0.3057, 0.9165], ["O", 0.4919, 0.6712, 0.6991], ["Al", 0.7619, 0.8438, 0.7707], ["O", 0.6423, 0.4408, 0.8374], ["O", 0.2741, 0.3269, 0.6997], ["O", 0.4525, 0.8959, 0.8627], ["O", 0.6471, 0.3165, 0.6501], ["O", 0.2147, 0.7711, 0.8048], ["O", 0.0176, 0.5197, 0.6539], ["O", 0.3394, 0.2985, 0.911], ["O", 0.3153, 0.6582, 0.9602], ["Mg", 0.4389, 0.7175, 0.883], ["Al", 0.7857, 0.827, 0.8746], ["Mg", 0.341, 0.9997, 0.9443], ["O", 0.1039, 0.4759, 0.8062], ["O", 0.0525, 0.3154, 0.7406], ["O", 0.1826, 0.0373, 0.6948], ["O", 0.1165, 0.8732, 0.7462], ["O", 0.3172, 0.8459, 0.6966], ["O", 0.1763, 0.1613, 0.7496], ["O", 0.7392, 0.8595, 0.807], ["Al", 0.3134, 0.7717, 0.8358], ["O", 0.3279, 0.4217, 0.8466], ["Al", 0.7011, 0.1644, 0.9412], ["O", 0.129, 0.9903, 0.806], ["Mg", 0.0729, 0.6266, 0.8778], ["O", 0.0123, 0.9911, 0.9577], ["Mg", 0.9821, 0.4403, 0.7307], ["Al", 0.888, 0.1592, 0.7359], ["O", 0.6736, 0.8568, 0.6527], ["O", 0.5735, 0.206, 0.8017], ["Al", 0.0632, 0.6042, 0.7949], ["O", 0.4102, 0.2235, 0.8509], ["O", 0.4495, 0.7681, 0.8123], ["O", 0.5868, 0.7741, 0.7545], ["O", 0.7882, 0.8389, 0.6994], ["Al", 0.2129, 0.0442, 0.7328], ["O", 0.3461, 0.2, 0.6543], ["O", 0.1645, 0.8292, 0.6525], ["O", 0.8362, 0.0079, 0.8686], ["O", 0.0047, 0.6825, 0.7003], ["O", 0.0242, 0.5111, 0.9587], ["Al", 0.7562, 0.3591, 0.8885], ["O", 0.5309, 0.1662, 0.6985]]}, "structure_after_r2scan": {"lattice_angstrom": [[9.567, 5.524, 0.0], [-9.567, 5.524, 0.0], [0.0, 0.0, 45.772]], "sites_fractional": [["Ga", 0.002, 0.5048, 0.6138], ["Ga", 0.1642, 0.8332, 0.6128], ["Ga", 0.9979, 0.0024, 0.6141], ["Ga", 0.1613, 0.3312, 0.6136], ["Ga", 0.3287, 0.6678, 0.6128], ["Ga", 0.335, 0.1723, 0.6127], ["Ga", 0.4975, 0.5014, 0.6122], ["Ga", 0.6667, 0.8377, 0.6131], ["Ga", 0.5005, 0.0029, 0.6125], ["Ga", 0.6652, 0.3331, 0.6102], ["Ga", 0.8323, 0.6693, 0.614], ["Ga", 0.8268, 0.1658, 0.6126], ["N", 0.1651, 0.6687, 0.5981], ["N", 0.3322, 0.0033, 0.5997], ["N", 0.1657, 0.167, 0.5996], ["N", 0.3287, 0.4994, 0.5996], ["N", 0.4977, 0.8339, 0.5992], ["N", 0.499, 0.3362, 0.598], ["N", 0.665, 0.6689, 0.5994], ["N", 0.8341, 0.0032, 0.5989], ["N", 0.6646, 0.1669, 0.5973], ["N", 0.8337, 0.5026, 0.5994], ["N", 0.9984, 0.8366, 0.5995], ["N", 0.9964, 0.334, 0.5998], ["Ga", 0.1664, 0.6669, 0.5561], ["Ga", 0.3332, 0.0005, 0.5566], ["Ga", 0.1663, 0.1664, 0.5566], ["Ga", 0.3325, 0.4999, 0.5566], ["Ga", 0.4997, 0.8333, 0.5565], ["Ga", 0.4995, 0.3336, 0.5557], ["Ga", 0.6669, 0.6672, 0.5566], ["Ga", 0.8338, 0.0005, 0.5564], ["Ga", 0.6665, 0.1663, 0.5555], ["Ga", 0.8343, 0.5012, 0.5566], ["Ga", 0.9997, 0.834, 0.5568], ["Ga", 0.9995, 0.3337, 0.5568], ["N", 0.0, 0.5, 0.5423], ["N", 0.1667, 0.8333, 0.5423], ["N", 0.0, 0.0, 0.5423], ["N", 0.1667, 0.3333, 0.5423], ["N", 0.3333, 0.6667, 0.5423], ["N", 0.3333, 0.1667, 0.5423], ["N", 0.5, 0.5, 0.5423], ["N", 0.6667, 0.8333, 0.5423], ["N", 0.5, 0.0, 0.5423], ["N", 0.6667, 0.3333, 0.5423], ["N", 0.8333, 0.6667, 0.5423], ["N", 0.8333, 0.1667, 0.5423], ["Ga", 0.0, 0.5, 0.4995], ["Ga", 0.1667, 0.8333, 0.4995], ["Ga", 0.0, 0.0, 0.4995], ["Ga", 0.1667, 0.3333, 0.4995], ["Ga", 0.3333, 0.6667, 0.4995], ["Ga", 0.3333, 0.1667, 0.4995], ["Ga", 0.5, 0.5, 0.4995], ["Ga", 0.6667, 0.8333, 0.4995], ["Ga", 0.5, 0.0, 0.4995], ["Ga", 0.6667, 0.3333, 0.4995], ["Ga", 0.8333, 0.6667, 0.4995], ["Ga", 0.8333, 0.1667, 0.4995], ["N", 0.1667, 0.6667, 0.4855], ["N", 0.3333, 1.0, 0.4855], ["N", 0.1667, 0.1667, 0.4855], ["N", 0.3333, 0.5, 0.4855], ["N", 0.5, 0.8333, 0.4855], ["N", 0.5, 0.3333, 0.4855], ["N", 0.6667, 0.6667, 0.4855], ["N", 0.8333, 1.0, 0.4855], ["N", 0.6667, 0.1667, 0.4855], ["N", 0.8333, 0.5, 0.4855], ["N", 0.0, 0.8333, 0.4855], ["N", 1.0, 0.3333, 0.4855], ["Ga", 0.1667, 0.6667, 0.4428], ["Ga", 0.3333, 1.0, 0.4428], ["Ga", 0.1667, 0.1667, 0.4428], ["Ga", 0.3333, 0.5, 0.4428], ["Ga", 0.5, 0.8333, 0.4428], ["Ga", 0.5, 0.3333, 0.4428], ["Ga", 0.6667, 0.6667, 0.4428], ["Ga", 0.8333, 1.0, 0.4428], ["Ga", 0.6667, 0.1667, 0.4428], ["Ga", 0.8333, 0.5, 0.4428], ["Ga", 0.0, 0.8333, 0.4428], ["Ga", 1.0, 0.3333, 0.4428], ["N", 0.0, 0.5, 0.4288], ["N", 0.1667, 0.8333, 0.4288], ["N", 0.0, 0.0, 0.4288], ["N", 0.1667, 0.3333, 0.4288], ["N", 0.3333, 0.6667, 0.4288], ["N", 0.3333, 0.1667, 0.4288], ["N", 0.5, 0.5, 0.4288], ["N", 0.6667, 0.8333, 0.4288], ["N", 0.5, 0.0, 0.4288], ["N", 0.6667, 0.3333, 0.4288], ["N", 0.8333, 0.6667, 0.4288], ["N", 0.8333, 0.1667, 0.4288], ["Ga", 0.0, 0.5, 0.386], ["Ga", 0.1667, 0.8333, 0.386], ["Ga", 0.0, 0.0, 0.386], ["Ga", 0.1667, 0.3333, 0.386], ["Ga", 0.3333, 0.6667, 0.386], ["Ga", 0.3333, 0.1667, 0.386], ["Ga", 0.5, 0.5, 0.386], ["Ga", 0.6667, 0.8333, 0.386], ["Ga", 0.5, 0.0, 0.386], ["Ga", 0.6667, 0.3333, 0.386], ["Ga", 0.8333, 0.6667, 0.386], ["Ga", 0.8333, 0.1667, 0.386], ["N", 0.1667, 0.6667, 0.372], ["N", 0.3333, 1.0, 0.372], ["N", 0.1667, 0.1667, 0.372], ["N", 0.3333, 0.5, 0.372], ["N", 0.5, 0.8333, 0.372], ["N", 0.5, 0.3333, 0.372], ["N", 0.6667, 0.6667, 0.372], ["N", 0.8333, 1.0, 0.372], ["N", 0.6667, 0.1667, 0.372], ["N", 0.8333, 0.5, 0.372], ["N", 0.0, 0.8333, 0.372], ["N", 1.0, 0.3333, 0.372], ["H", 0.3333, 1.0, 0.3498], ["H", 0.1667, 0.1667, 0.3498], ["H", 0.3333, 0.5, 0.3498], ["H", 0.5, 0.8333, 0.3498], ["H", 0.6667, 0.6667, 0.3498], ["H", 0.6667, 0.1667, 0.3498], ["H", 0.8333, 0.5, 0.3498], ["H", 0.0, 0.8333, 0.3498], ["H", 1.0, 0.3333, 0.3498], ["Ga", 0.0044, 0.499, 0.9996], ["Ga", 0.1673, 0.8324, 0.0018], ["Ga", 0.0031, 0.9962, 0.9983], ["Ga", 0.1717, 0.3362, 0.9997], ["Ga", 0.3314, 0.6642, 0.0014], ["Ga", 0.3362, 0.1673, 0.9997], ["Ga", 0.5, 0.4999, 0.9987], ["Ga", 0.6677, 0.8345, 0.0002], ["Ga", 0.5033, 0.9984, 0.0014], ["Ga", 0.6669, 0.3247, 0.9997], ["Ga", 0.8317, 0.6619, 0.9992], ["Ga", 0.8376, 0.164, 0.0012], ["N", 0.1667, 0.6656, 0.015], ["N", 0.3361, 0.0004, 0.0142], ["N", 0.1679, 0.1662, 0.0132], ["N", 0.3366, 0.5006, 0.0144], ["N", 0.4993, 0.8304, 0.0145], ["N", 0.5039, 0.3349, 0.0131], ["N", 0.6666, 0.6656, 0.0132], ["N", 0.8375, 0.9972, 0.014], ["N", 0.6697, 0.1626, 0.015], ["N", 0.834, 0.4953, 0.013], ["N", 0.9986, 0.8293, 0.0139], ["N", 0.0038, 0.3331, 0.0139], ["Ga", 0.1664, 0.6663, 0.0572], ["Ga", 0.3339, 0.0004, 0.0568], ["Ga", 0.1664, 0.1665, 0.056], ["Ga", 0.334, 0.4998, 0.0568], ["Ga", 0.5, 0.833, 0.0569], ["Ga", 0.5007, 0.334, 0.0561], ["Ga", 0.6665, 0.6663, 0.0561], ["Ga", 0.8343, 0.9995, 0.0565], ["Ga", 0.6672, 0.1665, 0.0571], ["Ga", 0.8335, 0.4995, 0.056], ["Ga", 0.9992, 0.833, 0.0564], ["Ga", 0.0008, 0.3337, 0.0565], ["N", 0.0, 0.5, 0.0707], ["N", 0.1667, 0.8333, 0.0707], ["N", 0.0, 0.0, 0.0707], ["N", 0.1667, 0.3333, 0.0707], ["N", 0.3333, 0.6667, 0.0707], ["N", 0.3333, 0.1667, 0.0707], ["N", 0.5, 0.5, 0.0707], ["N", 0.6667, 0.8333, 0.0707], ["N", 0.5, 0.0, 0.0707], ["N", 0.6667, 0.3333, 0.0707], ["N", 0.8333, 0.6667, 0.0707], ["N", 0.8333, 0.1667, 0.0707], ["Ga", 0.0, 0.5, 0.1135], ["Ga", 0.1667, 0.8333, 0.1135], ["Ga", 0.0, 0.0, 0.1135], ["Ga", 0.1667, 0.3333, 0.1135], ["Ga", 0.3333, 0.6667, 0.1135], ["Ga", 0.3333, 0.1667, 0.1135], ["Ga", 0.5, 0.5, 0.1135], ["Ga", 0.6667, 0.8333, 0.1135], ["Ga", 0.5, 0.0, 0.1135], ["Ga", 0.6667, 0.3333, 0.1135], ["Ga", 0.8333, 0.6667, 0.1135], ["Ga", 0.8333, 0.1667, 0.1135], ["N", 0.1667, 0.6667, 0.1275], ["N", 0.3333, 1.0, 0.1275], ["N", 0.1667, 0.1667, 0.1275], ["N", 0.3333, 0.5, 0.1275], ["N", 0.5, 0.8333, 0.1275], ["N", 0.5, 0.3333, 0.1275], ["N", 0.6667, 0.6667, 0.1275], ["N", 0.8333, 1.0, 0.1275], ["N", 0.6667, 0.1667, 0.1275], ["N", 0.8333, 0.5, 0.1275], ["N", 0.0, 0.8333, 0.1275], ["N", 1.0, 0.3333, 0.1275], ["Ga", 0.1667, 0.6667, 0.1702], ["Ga", 0.3333, 1.0, 0.1702], ["Ga", 0.1667, 0.1667, 0.1702], ["Ga", 0.3333, 0.5, 0.1702], ["Ga", 0.5, 0.8333, 0.1702], ["Ga", 0.5, 0.3333, 0.1702], ["Ga", 0.6667, 0.6667, 0.1702], ["Ga", 0.8333, 1.0, 0.1702], ["Ga", 0.6667, 0.1667, 0.1702], ["Ga", 0.8333, 0.5, 0.1702], ["Ga", 0.0, 0.8333, 0.1702], ["Ga", 1.0, 0.3333, 0.1702], ["N", 0.0, 0.5, 0.1842], ["N", 0.1667, 0.8333, 0.1842], ["N", 0.0, 0.0, 0.1842], ["N", 0.1667, 0.3333, 0.1842], ["N", 0.3333, 0.6667, 0.1842], ["N", 0.3333, 0.1667, 0.1842], ["N", 0.5, 0.5, 0.1842], ["N", 0.6667, 0.8333, 0.1842], ["N", 0.5, 0.0, 0.1842], ["N", 0.6667, 0.3333, 0.1842], ["N", 0.8333, 0.6667, 0.1842], ["N", 0.8333, 0.1667, 0.1842], ["Ga", 0.0, 0.5, 0.227], ["Ga", 0.1667, 0.8333, 0.227], ["Ga", 0.0, 0.0, 0.227], ["Ga", 0.1667, 0.3333, 0.227], ["Ga", 0.3333, 0.6667, 0.227], ["Ga", 0.3333, 0.1667, 0.227], ["Ga", 0.5, 0.5, 0.227], ["Ga", 0.6667, 0.8333, 0.227], ["Ga", 0.5, 0.0, 0.227], ["Ga", 0.6667, 0.3333, 0.227], ["Ga", 0.8333, 0.6667, 0.227], ["Ga", 0.8333, 0.1667, 0.227], ["N", 0.1667, 0.6667, 0.241], ["N", 0.3333, 1.0, 0.241], ["N", 0.1667, 0.1667, 0.241], ["N", 0.3333, 0.5, 0.241], ["N", 0.5, 0.8333, 0.241], ["N", 0.5, 0.3333, 0.241], ["N", 0.6667, 0.6667, 0.241], ["N", 0.8333, 1.0, 0.241], ["N", 0.6667, 0.1667, 0.241], ["N", 0.8333, 0.5, 0.241], ["N", 0.0, 0.8333, 0.241], ["N", 1.0, 0.3333, 0.241], ["H", 0.3333, 1.0, 0.2632], ["H", 0.1667, 0.1667, 0.2632], ["H", 0.3333, 0.5, 0.2632], ["H", 0.5, 0.8333, 0.2632], ["H", 0.6667, 0.6667, 0.2632], ["H", 0.6667, 0.1667, 0.2632], ["H", 0.8333, 0.5, 0.2632], ["H", 0.0, 0.8333, 0.2632], ["H", 1.0, 0.3333, 0.2632], ["O", 0.3375, 0.0502, 0.9021], ["O", 0.527, 0.567, 0.8072], ["O", 0.625, 0.9573, 0.7052], ["O", 0.1749, 0.8305, 0.9613], ["O", 0.1485, 0.3132, 0.6542], ["Mg", 0.1796, 0.1859, 0.9399], ["Mg", 0.6612, 0.6786, 0.938], ["O", 0.8404, 0.1604, 0.961], ["O", 0.8287, 0.2113, 0.8123], ["O", 0.824, 0.3419, 0.6958], ["O", 0.5104, 0.0164, 0.6527], ["Mg", 0.324, 0.4988, 0.6748], ["Mg", 0.9735, 0.3149, 0.6744], ["O", 0.8197, 0.8207, 0.9127], ["O", 0.3511, 0.7759, 0.7515], ["Mg", 0.9343, 0.6982, 0.7424], ["O", 0.108, 0.2345, 0.8072], ["Al", 0.0031, 0.3003, 0.8209], ["Mg", 0.8486, 0.9986, 0.9362], ["Mg", 0.3382, 0.0059, 0.6744], ["O", 0.5133, 0.9977, 0.9604], ["O", 0.8871, 0.4926, 0.867], ["O", 0.8018, 0.1571, 0.6531], ["O", 0.5822, 0.3727, 0.7549], ["O", 0.924, 0.1331, 0.699], ["Al", 0.4757, 0.4186, 0.8305], ["Mg", 0.5051, 0.3406, 0.9361], ["Al", 0.4873, 0.829, 0.7763], ["Mg", 0.6641, 0.3288, 0.7223], ["Mg", 0.2353, 0.9221, 0.7825], ["O", 0.8755, 0.0101, 0.7577], ["O", 0.6477, 0.4671, 0.6943], ["Al", 0.2191, 0.3188, 0.7362], ["Al", 0.8249, 0.5743, 0.843], ["O", 0.6496, 0.0087, 0.9165], ["O", 0.3386, 0.8162, 0.9183], ["Mg", 0.5714, 0.5399, 0.7647], ["O", 0.775, 0.6944, 0.7586], ["O", 0.1456, 0.1109, 0.8681], ["Mg", 0.8491, 0.5193, 0.6764], ["Mg", 0.1797, 0.7358, 0.7297], ["Al", 0.637, 0.8132, 0.7171], ["O", 0.3173, 0.6657, 0.6533], ["O", 0.7943, 0.2376, 0.7501], ["O", 0.373, 0.0775, 0.7548], ["O", 0.2129, 0.4773, 0.9088], ["O", 0.6607, 0.2103, 0.8664], ["O", 0.4922, 0.4872, 0.6529], ["Mg", 0.8395, 0.4916, 0.9394], ["O", 0.9976, 0.0148, 0.6558], ["Al", 0.3317, 0.9056, 0.8861], ["O", 0.4897, 0.6845, 0.9208], ["Al", 0.661, 0.1768, 0.6719], ["Al", 0.1788, 0.178, 0.6747], ["Mg", 0.0068, 0.836, 0.6765], ["O", 0.2581, 0.6197, 0.8604], ["O", 0.6749, 0.4304, 0.9101], ["Al", 0.5808, 0.2521, 0.8389], ["O", 0.3411, 0.1652, 0.9597], ["O", 0.0402, 0.6719, 0.9171], ["Al", 0.5182, 0.8522, 0.9383], ["O", 0.3857, 0.2977, 0.8003], ["Mg", 0.6629, 0.6496, 0.6762], ["Al", 0.3392, 0.521, 0.9391], ["Mg", 0.2739, 0.4299, 0.7976], ["O", 0.5806, 0.0054, 0.7706], ["O", 0.013, 0.165, 0.9157], ["Mg", 0.6723, 0.0378, 0.8729], ["Al", 0.1714, 0.6838, 0.9424], ["Al", 0.8252, 0.9863, 0.6755], ["O", 0.818, 0.6486, 0.9588], ["Mg", 0.4865, 0.9918, 0.7293], ["O", 0.8694, 0.7442, 0.8556], ["O", 0.1956, 0.817, 0.8604], ["O", 0.3435, 0.4712, 0.7554], ["Al", 0.5941, 0.7328, 0.8236], ["Al", 0.0081, 0.1422, 0.8781], ["Mg", 0.0536, 0.8313, 0.834], ["Al", 0.4695, 0.2361, 0.7765], ["O", 0.66, 0.8437, 0.96], ["O", 0.8348, 0.6739, 0.654], ["Al", 0.1695, 0.6754, 0.6746], ["O", 0.9509, 0.6321, 0.8154], ["O", 0.0464, 0.3057, 0.8601], ["Mg", 0.3474, 0.619, 0.7306], ["Al", 0.7085, 0.1672, 0.7846], ["Mg", 0.2248, 0.1687, 0.8277], ["Al", 0.3149, 0.1808, 0.8842], ["O", 0.0257, 0.5904, 0.7579], ["O", 0.6119, 0.7401, 0.8618], ["O", 0.6651, 0.2954, 0.9596], ["O", 0.4881, 0.5029, 0.9574], ["Al", 0.2171, 0.4451, 0.8703], ["Mg", 0.9754, 0.8047, 0.9363], ["Al", 0.5186, 0.3494, 0.6694], ["Mg", 0.0182, 0.3342, 0.9344], ["O", 0.1749, 0.5576, 0.7046], ["Mg", 0.4838, 0.8371, 0.6734], ["O", 0.1929, 0.3581, 0.9593], ["Mg", 0.0469, 0.0754, 0.782], ["O", 0.831, 0.3072, 0.917], ["O", 0.4937, 0.6673, 0.6994], ["Al", 0.7664, 0.8385, 0.771], ["O", 0.6474, 0.44, 0.8376], ["O", 0.2764, 0.323, 0.7], ["O", 0.4578, 0.8956, 0.8632], ["O", 0.6427, 0.3119, 0.6503], ["O", 0.2213, 0.7687, 0.8052], ["O", 0.018, 0.5173, 0.6542], ["O", 0.3396, 0.2991, 0.9112], ["O", 0.3142, 0.657, 0.9605], ["Mg", 0.4461, 0.7173, 0.8824], ["Al", 0.7904, 0.826, 0.8746], ["Mg", 0.3419, 0.9989, 0.9441], ["O", 0.1088, 0.4733, 0.8067], ["O", 0.0574, 0.3098, 0.7412], ["O", 0.1828, 0.0335, 0.6954], ["O", 0.1198, 0.8691, 0.7469], ["O", 0.3176, 0.8409, 0.6967], ["O", 0.1828, 0.1582, 0.7504], ["O", 0.7468, 0.8532, 0.8074], ["Al", 0.3194, 0.7709, 0.8362], ["O", 0.3323, 0.4202, 0.8477], ["Al", 0.7027, 0.1646, 0.9412], ["O", 0.1341, 0.9876, 0.8067], ["Mg", 0.0773, 0.6264, 0.8785], ["O", 0.0115, 0.9898, 0.9579], ["Mg", 0.9823, 0.4317, 0.7324], ["Al", 0.8935, 0.1538, 0.7364], ["O", 0.6749, 0.855, 0.6529], ["O", 0.5766, 0.2025, 0.802], ["Al", 0.0692, 0.6021, 0.7955], ["O", 0.4156, 0.2243, 0.8513], ["O", 0.4566, 0.7679, 0.8128], ["O", 0.5915, 0.7719, 0.755], ["O", 0.7898, 0.8345, 0.6995], ["Al", 0.2161, 0.0397, 0.7333], ["O", 0.345, 0.1968, 0.6547], ["O", 0.1643, 0.826, 0.6529], ["O", 0.8395, 0.0064, 0.8688], ["O", 0.0065, 0.6789, 0.7007], ["O", 0.0246, 0.5121, 0.9591], ["Al", 0.7574, 0.3599, 0.8889], ["O", 0.5309, 0.1586, 0.6992]]}, "definitions": "The barrier for holes is the channel's valence edge less the insulator's, and that for electrons is the insulator's conduction edge less the channel's. By our own rule, the glass's valence edge passes over one filled level for every 20 anions, which in oxides usually puts it 0.2 to 0.7 eV under the highest, and with nitrogen can put it further. Its conduction edge passes over up to as many empty levels that are spread over fewer than ten atoms.", "run_times": ["r²SCAN and HSE06 on the channel's crystal (4 atoms): 11 s on 16 vCPUs (Intel Xeon).", "melt, quench and vibrations of the glass with PET-MAD, 6 runs (126 atoms): 1,269 to 2,663 s each on 4 vCPUs (AMD EPYC, Intel Xeon).", "r²SCAN relaxation of the glass in the DFT code, 6 runs (126 atoms): 90 to 244 s each on 16 vCPUs (AMD EPYC, Intel Xeon).", "levels of the glass in the DFT code, once with HSE06 and twice with dielectric-dependent PBE0, 6 runs (126 atoms): 185 to 324 s each on 16 vCPUs (AMD EPYC).", "melt and quench of the insulator on the channel with PET-MAD, 10 runs (312 atoms): 692 to 1,332 s each on 16 vCPUs (AMD EPYC, Intel Xeon).", "r²SCAN relaxation of the stack in the DFT code, 10 runs (402 atoms): 285 to 746 s each on 16 vCPUs (AMD EPYC, Intel Xeon)."]}